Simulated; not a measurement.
{"formula": "Ca2Cu2Ge3", "space_group": "Cmcm", "property": "optical response and colour of a metal", "method": {"name": "r²SCAN", "program": "dft", "known_error": "In our tests on 21 metals, its reflectance near 633 nm missed the measured one by 4 percentage points in the median, but by 19 to 28 in copper, TiN and AuAl₂, and in an earlier test by 38 in VN."}, "notes": ["The spectrum is that of independent particles, without local fields or spin–orbit coupling. The free electrons' damping isn't calculated, but taken as 0.1 eV. The transitions between bands are smeared by 0.1 eV, and their lifetimes, which would smooth peaks and dips, are left out.", "A reflectance is a flat surface's at normal incidence, and the colour is that of its mirror reflection in daylight. They and ε are means over polarisations. The film is free-standing and has that mean ε, and the sunlight is AM1.5G. The sphere is far smaller than the wavelength, and a value for a range is a mean over photon energy.", "r²SCAN puts the filled d bands of Cu too high, so any transitions from them begin too low, in a true metal by some tenths of an eV.", "The lowest plasmon is taken as the first energy at which ε₁ rises through zero with an ε₂ under 2, or under 5 if that zero is sharp. The strongest peak of energy loss can lie far higher."], "values": {"unscreened_plasma_energy_of_free_electrons_eV": 3.73, "least_unscreened_plasma_energy_over_polarisations_eV": 2.8, "polarisation_of_plasmon_and_onset": "along a", "lowest_plasmon_eV": 1.42, "interband_onset_eV": null, "width_of_clear_window_above_plasmon_eV": 0.0, "reflectance_percent": {"450 nm": 48, "550 nm": 44, "633 nm": 39, "650 nm": 38}, "permittivity_at_633_nm": {"ε1": 10, "ε2": 12}, "interband_ε2": {"0.5 eV": 22, "0.75 eV": 19, "1 eV": 16, "1.25 eV": 12, "1.5 eV": 9.4, "2 eV": 12, "3 eV": 16, "5 eV": 7.8}, "colour_CIELAB": {"L*": 71, "a*": -2, "b*": -6, "C*": 6}, "sunlight_absorbed_by_an_opaque_piece_percent": 53, "daylight_through_a_10_nm_film_percent": 27, "width_of_hyperbolic_range_eV": 0.0, "absorption_of_a_small_sphere_in_water_um2_per_um3": {"400 to 700 nm": 11, "700 to 1350 nm": 9.4}, "mean_interband_ε2_from_800_to_2500_nm": 15}, "structure": {"cell": {"a": 4.301, "b": 18.21, "c": 6.749}, "sites": [["Ca", "4c", 0, 0.0564, 0.25], ["Ca", "4c", 0, 0.84, 0.25], ["Cu", "8f", 0, 0.311, 0.5641], ["Ge", "4c", 0, 0.2256, 0.25], ["Ge", "8f", 0, 0.4375, 0.0686]], "relaxed_in": "r²SCAN", "starting_structure": "a calculated one from the Alexandria database"}, "ground_state": {"method": "r²SCAN", "program": "dft", "energy_above_hull_meV_per_atom": 32, "magnetic_order": "none"}, "notes_on_the_results": {"notes": ["The free electrons' plasma energy is 3.73 eV (4.5 along a, 3.6 along b and 2.8 along c). The plasmon is given for light polarised along a, where the crystal conducts best. With the transitions between bands, the lowest plasmon lies at 1.42 eV, where that polarisation's ε₁ rises through zero and ε₂, with the free electrons' part, is 3.8. With such a loss a zero counts only if its width is under a fifth of its energy, and this one's width is 0.28 eV, which depends on the assumed damping. By axis, the lowest plasmons are: 1.42 eV along a, none under 8 eV (a zero at 1.26 eV is too damped) along b and none under 8 eV (a zero at 0.59 eV is too damped) along c.", "Up to 8 eV, the mean ε₂ of the transitions between bands has a local peak of 18 at 2.5 eV. For light polarised along a, the ε₂ of the transitions between bands is already over 1 at 0.3 eV, the lowest energy that is looked at, so no onset is given. It is over 1 at the plasmon, so no clear window, in which it would stay under 1, opens there.", "At 633 nm, by axis, ε is 6.2 + 7.0i along a, 14 + 14i along b and 11 + 15i along c. Depending on the polarisation, it reflects 30% along a, 43% along b and 43% along c, a contrast of 13 points.", "Between 0.5 and 5 eV, a small sphere of it in water absorbs with its most prominent peak at 1.31 eV, where its cross-section for each volume is 17 μm² per μm³ and ε is −3.0 + 4.2i for the polarisation that absorbs most. By 5 eV that cross-section has risen further, to 65. The sphere's plasmon needs ε₁ near −3.5 and a small ε₂.", "From 2.66 eV to 3.99 eV, ε₁ is negative for one polarisation and positive for another, and that is the widest of several such stretches. But to count as hyperbolic it has to be larger in size than ε₂ in both, and no such range is 0.05 eV wide. Within that stretch it comes nearest at 3.36 eV, where ε is 4.1 + 13i along a, −6.3 + 15i along b and −0.47 + 16i along c."]}, "run_times": {"this_property": ["r²SCAN single point with independent-particle optics (14 atoms, 240 k-points, 120-point k-mesh for the optics, 199 bands, k·p interpolation between the k-points): 2.7 min on 4 vCPUs (AMD EPYC)."]}}